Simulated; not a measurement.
{"formula": "CaW2B6", "space_group": "Immm", "property": "optical response and colour of a metal", "method": {"name": "r²SCAN", "program": "dft", "known_error": "In our tests on 21 metals, its reflectance near 633 nm missed the measured one by 4 percentage points in the median, but by 19 to 28 in copper, TiN and AuAl₂, and in an earlier test by 38 in VN."}, "notes": ["The spectrum is that of independent particles, without local fields or spin–orbit coupling. The free electrons' damping isn't calculated, but taken as 0.1 eV. The transitions between bands are smeared by 0.1 eV, and their lifetimes, which would smooth peaks and dips, are left out.", "A reflectance is a flat surface's at normal incidence, and the colour is that of its mirror reflection in daylight. They and ε are means over polarisations. The film is free-standing and has that mean ε, and the sunlight is AM1.5G. The sphere is far smaller than the wavelength, and a value for a range is a mean over photon energy.", "The lowest plasmon is taken as the first energy at which ε₁ rises through zero with an ε₂ under 2, or under 5 if that zero is sharp. The strongest peak of energy loss can lie far higher. Over 8 eV ε₁ often grazes zero, so the plasmon can be many eV wide, and another zero could have counted. Its energy hasn't been tested against measurement."], "structure": {"cell": {"a": 3.09, "b": 7.107, "c": 8.516}, "sites": [["Ca", "2a", 0, 0, 0], ["W", "4j", 0.5, 0, 0.3468], ["B", "4h", 0, 0.1731, 0.5], ["B", "8l", 0, 0.2397, 0.3059]], "relaxed_in": "r²SCAN", "starting_structure": "a calculated one, made by putting other elements into a structure from the Materials Project or the Crystallography Open Database and relaxing it with the learned potential PET-OMat"}, "values": {"unscreened_plasma_energy_of_free_electrons_eV": 4.62, "least_unscreened_plasma_energy_over_polarisations_eV": 4.11, "polarisation_of_plasmon_and_onset": "along b", "lowest_plasmon_eV": 20.9, "interband_onset_eV": null, "reflectance_percent": {"450 nm": 41, "550 nm": 45, "633 nm": 46, "650 nm": 47}, "permittivity_at_633_nm": {"ε1": 1.6, "ε2": 15}, "interband_ε2": {"0.5 eV": 44, "0.75 eV": 38, "1 eV": 25, "1.25 eV": 18, "1.5 eV": 16, "2 eV": 15, "3 eV": 9.8, "5 eV": 11}, "colour_CIELAB": {"L*": 73, "a*": 0, "b*": 5, "C*": 5}, "sunlight_absorbed_by_an_opaque_piece_percent": 47, "daylight_through_a_10_nm_film_percent": 33, "width_of_hyperbolic_range_eV": 0.0, "absorption_of_a_small_sphere_in_water_um2_per_um3": {"400 to 700 nm": 17, "700 to 1350 nm": 7.5}, "mean_interband_ε2_from_800_to_2500_nm": 27}, "ground_state": {"method": "r²SCAN", "program": "dft", "energy_above_hull_meV_per_atom": 42, "magnetic_order": "none"}, "notes_on_the_results": {"notes": ["The free electrons' plasma energy is 4.62 eV (4.1 along a, 5.2 along b and 4.5 along c). The plasmon is given for light polarised along b, where the crystal conducts best. That polarisation's ε₁ first rises through zero at 1.35 eV, but with an ε₂ of 13 that is too damped to count as a plasmon. The lowest zero that is sharp, or has little loss, is the plasmon at 20.90 eV.", "Up to 8 eV, the mean ε₂ of the transitions between bands has a local peak of 11 at 5.0 eV. For light polarised along b, the ε₂ of the transitions between bands is already over 1 at 0.3 eV, the lowest energy that is looked at, so no onset is given. A clear window, in which it stays under 1 just above the plasmon, is looked for only where the plasmon lies under 5 eV.", "At 633 nm, by axis, ε is 3.2 + 10i along a, 3.2 + 22i along b and −1.6 + 12i along c. Depending on the polarisation, it reflects 38% along a, 53% along b and 49% along c, a contrast of 15 points.", "The absorption of a small sphere of it in water has no strong, clear peak between 0.5 and 5 eV, but rises to 36 μm² per μm³ by 5 eV. The sphere's plasmon needs ε₁ near −3.5 and a small ε₂.", "From 1.36 eV to 2.66 eV, ε₁ is negative for one polarisation and positive for another, and that is the widest of several such stretches. But to count as hyperbolic it has to be larger in size than ε₂ in both, and no such range is 0.05 eV wide. Within that stretch it comes nearest at 1.60 eV, where ε is −0.19 + 13i along a, 5.8 + 18i along b and −6.2 + 19i along c."]}, "run_times": {"this_property": ["r²SCAN single point with independent-particle optics (9 atoms, 648 k-points, 76 bands, k·p interpolation between the k-points): 67 s on 4 vCPUs (AMD EPYC)."]}}